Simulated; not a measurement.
{"formula": "Si", "space_group": "Cmcm", "property": "orbital make-up of the electronic states", "method": {"name": "r²SCAN, with Löwdin's projections of the states", "program": "our DFT code", "known_error": "In our tests on 61 crystals, our DFT code and VASP agreed within 0.05 eV on a centre and 1 point on a share nine times in ten, but another choice of orbitals often changes a share by 10 to 60% of itself, and typically moves a centre by 0.1 eV, or by 0.3 for an early metal's d and 0.7 for a metal's p."}, "notes": ["Our DFT code projects the states on free atoms' orbitals, made orthogonal by Löwdin's method, and our own script averages over energy, so counts and shares are approximate.", "A shell's centre is the mean energy of the middle 80% of its filled states, over all its element's atoms, and its marks are the means around their 10% and 90% points. Its count includes its share of the bonds, so a formally empty shell has one too.", "Energies are from the valence-band top, and states are counted down to −17 eV. A shell may have gaps between its marks, so its centre is a mean and needn't be a level. Weight in a distant band can pull a mark far out, and the centre too.", "The shares of the highest filled and the lowest empty state are means over any states that are degenerate with them. Those within 0.3 eV can differ, since a flatter band nearby can outweigh that state.", "The remaining notes are on the crystal's structure and ground state.", "A crystal with this formula and space group has been made, but this one began from another, predicted structure, and needn't have the same arrangement of atoms.", "The gap in r²SCAN is typically 20 to 30% too narrow, by our tests."], "caution": "Some of these results are doubtful; see the notes after them.", "values": {"filled_shells": {"Si 3p": {"electrons_per_atom": 2.8, "centre_eV": -3.38, "lower_mark_eV": -8.3, "upper_mark_eV": -1.0}}, "shares_within_0.3_eV_of_the_valence_band_top_percent": {"Si 3p": 96, "the rest": 4}, "shares_within_0.3_eV_of_the_conduction_band_bottom_percent": {"Si 3p": 53, "the rest": 47}, "shares_of_the_highest_filled_state_percent": {"Si 3p": 96, "the rest": 4}, "shares_of_the_lowest_empty_state_percent": {"Si 3p": 53, "the rest": 47}}, "structure": {"cell": {"a": 3.844, "b": 17.327, "c": 7.459}, "sites": [["Si", "4c", 0, 0.1985, 0.25], ["Si", "4c", 0, 0.7765, 0.25], ["Si", "8f", 0, 0.1312, 0.5205], ["Si", "8f", 0, 0.4428, 0.086]], "relaxed_in": "r²SCAN", "starting_structure": "a calculated one from the Open Quantum Materials Database"}, "ground_state": {"method": "r²SCAN", "program": "our DFT code", "energy_above_hull_meV_per_atom": 48, "magnetic_order": "none"}, "notes_on_the_results": {"notes": ["The rest of the states lies in shells that aren't named, such as most elements' outer s, or in no orbital, as between the atoms. At the conduction-band bottom it is so large that the named shells are a poor description.", "The remaining notes are on the crystal's structure and ground state.", "Another structure of this formula, a measured one (COD 4104917) in space group Fd-3m, lies 48 meV per atom below the crystal."]}, "run_times": {"this_property": ["Our DFT code, r²SCAN single point with density of states (12 atoms, 196 k-points, 1,800-point k-mesh for the density of states): 23 s on 16 vCPUs (AMD EPYC)."]}}